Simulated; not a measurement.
{"formula": "KNd(SO4)2·H2O", "space_group": "P2_1/c", "property": "refractive index and optical absorption", "method": {"name": "r²SCAN by independent particles, moved to HSE06's gap, without excitons, local fields, phonons or spin–orbit coupling", "program": "our DFT code", "known_error": "We have no test with 4f electrons held in the core, and in our tests on 54 other crystals with direct gaps over 1.2 eV, it missed the refractive index measured below the gap by 3% on average."}, "notes": ["The 4f electrons of Nd are held in the core, so every transition from or to them is missing, and the real crystal can absorb light below these onsets.", "The onsets share the error of HSE06's gap. In our tests on 19 crystals other than halides to which it gave over 6 eV, HSE06 missed the measured gap, mostly an edge of absorption, by 0.65 eV on average, and was usually too narrow.", "The remaining notes are on the crystal's structure and ground state.", "Nd is calculated as trivalent, with its 4f electrons held in the core, so their moment and levels are left out. Its PAW file is pslibrary's, regenerated with an added f projector that was set by agreement with VASP.", "The gap in r²SCAN is usually too narrow, but the 4f levels that are left out, above all Pr's and Tb's, can really lie inside a wide gap, and make the real one narrower still."], "values": {"refractive_index_at_long_wavelengths": 1.6, "electronic_permittivity": 2.57, "refractive_index_at_589_nm": 1.61, "refractive_index_at_589_nm_by_polarisation": {"along b": 1.59, "at 50° from c": 1.61, "at 22° from a": 1.63}, "birefringence_at_long_wavelengths": 0.038, "birefringence_at_589_nm": 0.04, "abbe_number": 73, "onset_of_direct_absorption_at_1_per_μm_eV": 7.84, "onset_above_band_gap_eV": 0.31, "onset_of_direct_absorption_at_10_per_μm_eV": 8.02, "direct_absorption_at_589_nm_per_μm": 0, "efficiency_of_an_ideal_solar_cell_0.5_μm_thick_by_direct_absorption_percent": 0.0}, "measured": ["Measured: refractive index 1.606 (single crystal, at 488 nm, greatest principal value, 298 K).", "Measured: refractive index 1.602 (single crystal, at 591 nm, greatest principal value, 298 K).", "Measured: refractive index 1.558 (single crystal, at 488 nm, least principal value, 298 K).", "Measured: refractive index 1.584 (single crystal, at 488 nm, middle principal value, 298 K).", "Measured: refractive index 1.554 (single crystal, at 591 nm, least principal value, 298 K)."], "structure": {"cell": {"a": 10.061, "b": 8.497, "c": 10.285, "beta": 118.18}, "sites": [["K", "4e", 0.2149, 0.1845, 0.1907], ["Nd", "4e", 0.2653, 0.6602, 0.0363], ["H", "4e", 0.2734, 0.5147, 0.4254], ["H", "4e", 0.4015, 0.4937, 0.5868], ["S", "4e", 0.0467, 0.6313, 0.1771], ["S", "4e", 0.4822, 0.687, 0.8923], ["O", "4e", 0.0483, 0.746, 0.0688], ["O", "4e", 0.0668, 0.7112, 0.3122], ["O", "4e", 0.0994, 0.049, 0.3868], ["O", "4e", 0.1743, 0.5211, 0.2113], ["O", "4e", 0.3027, 0.5412, 0.5278], ["O", "4e", 0.3329, 0.6082, 0.8333], ["O", "4e", 0.4036, 0.0831, 0.6128], ["O", "4e", 0.4671, 0.6742, 0.2983], ["O", "4e", 0.4755, 0.2634, 0.9555]], "relaxed_in": "r²SCAN", "starting_structure": "a calculated one from the Materials Project"}, "ground_state": {"method": "r²SCAN", "program": "our DFT code", "energy_above_hull_meV_per_atom": 2, "magnetic_order_without_4f_moments": "none"}, "notes_on_the_results": {"notes": ["Every transition is moved up by 1.16 eV, which makes the least direct gap 7.53 eV, as in HSE06. That is also its band gap.", "The transition across r²SCAN's least direct gap, at Γ, is forbidden or nearly so: its Kane energy 2|p|²/m is under 0.01 eV. The first transition at that point whose mean Kane energy is 1 eV or more lies 0.84 eV higher.", "Direct absorption that is under 1 per μm, but can still matter in a thick piece, begins at the least direct gap of 7.53 eV.", "The polarisations' onsets lie close together: their spread, from where one reaches 1 per μm to where all do, is 0.04 eV.", "Up to 15 eV, the mean ε₂, smoothed by 0.1 eV, has peaks of 1.9 at 8.6 eV, 3.4 at 11.2 eV and 2.6 at 14.1 eV."]}, "run_times": {"this_property": ["Our DFT code, HSE06 single point with band energies (60 atoms, 8 k-points, bands at 4 k-points): 7.8 min on 32 vCPUs (Intel Xeon).", "Our DFT code, r²SCAN single point with independent-particle optics (60 atoms, 30 k-points, 377 bands, k·p interpolation between the k-points): 92 s on 16 vCPUs (AMD EPYC).", "Our DFT code, r²SCAN single point with independent-particle optics (60 atoms, 30 k-points, 1 k-point for the optics, 138 empty bands): 42 s on 16 vCPUs (AMD EPYC).", "Together these used 4.7 vCPU-hours."]}}